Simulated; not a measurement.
{"formula": "Sr3Pd4Sn2As2", "space_group": "P-3m1", "property": "electric field gradients and quadrupole couplings", "method": {"name": "r²SCAN", "program": "dft", "known_error": "In our tests on 74 crystals, 83 quadrupole couplings of various elements lay typically 10% from the measured ones, and within 25% four times in five, though small ones can be far off."}, "notes": ["The gradients are for atoms at rest. Vzz is the tensor's principal value of largest size. A coupling is the size of eQVzz/h, for the isotope's tabulated quadrupole moment Q (Stone, IAEA, INDC(NDS)-0833, 2021). A site's number counts its element's sites in the structure's order.", "Spin–orbit coupling is left out, which can move the gradients at and beside Sn. In our tests it moved some heavy elements' by next to nothing, and Bi's in Bi₂Se₃ by over half."], "caution": "Some of these results are doubtful; see the notes after them.", "values": {"sites": {"Sr1": {"Vzz_1e21_V_per_m2": -2.09, "asymmetry": 0.0, "isotope": "87Sr", "quadrupole_coupling_size_MHz": 15.4, "highest_NQR_line_MHz": 2.57}, "Sr2": {"Vzz_1e21_V_per_m2": -1.32, "asymmetry": 0.0, "isotope": "87Sr", "quadrupole_coupling_size_MHz": 9.75, "highest_NQR_line_MHz": 1.63}, "Pd1": {"Vzz_1e21_V_per_m2": null}, "Pd2": {"Vzz_1e21_V_per_m2": null}, "Sn": {"Vzz_1e21_V_per_m2": 2.56, "asymmetry": 0.0}, "As": {"Vzz_1e21_V_per_m2": -7.1, "asymmetry": 0.0, "Vzz_axis": "along c", "isotope": "75As", "quadrupole_coupling_size_MHz": 53.4, "highest_NQR_line_MHz": 26.7}}}, "structure": {"cell": {"a": 4.437, "c": 15.744}, "sites": [["Sr", "1a", 0, 0, 0], ["Sr", "2c", 0, 0, 0.2633], ["Pd", "2d", "1/3", "2/3", 0.1335], ["Pd", "2d", "1/3", "2/3", 0.6015], ["Sn", "2d", "1/3", "2/3", 0.4322], ["As", "2d", "1/3", "2/3", 0.8599]], "relaxed_in": "r²SCAN", "starting_structure": "a calculated one from the Alexandria database"}, "ground_state": {"method": "r²SCAN", "program": "dft", "energy_above_hull_meV_per_atom": 95, "magnetic_order": "none"}, "notes_on_the_results": {"notes": ["In 10²¹ V/m², Vzz comes out as +9.27 (asymmetry 0.00) at Pd1 and +5.87 (asymmetry 0.00) at Pd2. That isn't given as a value, since it's what is left of large parts that cancel, on which our codes have disagreed.", "By Löwdin's projections, As's p orbital along the axis of Vzz holds 1.39 electrons, and the two across it 1.23 each on average. These counts move charge from anions to cations, so they compare only between sites with like neighbours, and to about 0.03 electron. In our tests an imbalance of under 0.2 electron followed the gradient poorly.", "At Sr1, Sr2 and Sn, a coarser mesh of k-points may change the gradient by up to a quarter, or by 0.04 × 10²¹ V/m² where it is small."]}, "run_times": {"this_property": ["r²SCAN single point with electric field gradients (11 atoms, 784 k-points): 23 s on 16 vCPUs (Intel Xeon).", "r²SCAN single point with electric field gradients (11 atoms, 450 k-points): 40 s on 4 vCPUs (Intel Xeon).", "r²SCAN single point (11 atoms, 450 k-points): 55 s on 4 vCPUs (Intel Xeon).", "Together these used 12 vCPU-minutes."]}}